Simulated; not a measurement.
{"formula": "Ba2ThO4", "space_group": "Pbam", "property": "Bader charges", "method": {"name": "r²SCAN, with Bader's analysis of the density", "program": "our DFT code", "known_error": "In our tests on over 100 crystals, our DFT code's and VASP's mean charges of an element differed by 0.01 e in the median, and by about 0.3 e at most, in perchlorates, where our DFT code's match a calculation with all the electrons."}, "notes": ["A Bader charge is not an oxidation state: in a salt it's usually smaller, and in an alloy it also counts how the atoms share the space.", "Our own script averages the atoms' charges, and gives any maximum of the density on a bond between two like atoms of a non-metal or metalloid to those atoms.", "The values leave out spin–orbit coupling.", "The remaining notes are on the crystal's structure and ground state.", "The gap in r²SCAN is typically 20 to 30% too narrow, by our tests.", "With spin–orbit coupling a gap in r²SCAN is usually too narrow, so it needn't be nearer the real one than the gap without."], "structure": {"cell": {"a": 6.472, "b": 11.134, "c": 3.752}, "sites": [["Ba", "4g", 0.0554, 0.3217, 0], ["Th", "2b", 0, 0, 0.5], ["O", "4g", 0.2164, 0.0417, 0], ["O", "4h", 0.1413, 0.8125, 0.5]], "relaxed_in": "r²SCAN", "starting_structure": "a calculated one from the Alexandria database"}, "values": {"mean_charges_e": {"Ba": 1.53, "Th": 2.66, "O": -1.43}, "mean_basin_volumes_Å3": {"Ba": 24.6, "Th": 19.0, "O": 16.8}}, "ground_state": {"method": "r²SCAN", "program": "our DFT code", "energy_above_hull_meV_per_atom": 0, "magnetic_order": "none"}, "run_times": {"this_property": ["Our DFT code, r²SCAN single point with Bader charges (14 atoms, 150 k-points): 21 s on 4 vCPUs (Intel Xeon)."]}}